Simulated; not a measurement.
{"formula": "SrCrO4", "space_group": "I4_1/a", "property": "point defect", "of": {"defect": "interstitial O"}, "method": {"name": "HSE06 supercell at one k-point, with the atoms held where r²SCAN left them after a search in PBEsol, and corrected for its size", "program": "VASP 6.6.1, with our DFT code for the band gap and the permittivities, and pydefect 0.10.1 for the correction"}, "notes": ["Charges from +2 to −2 were calculated, in a supercell of 60 atoms whose images lie 10.3 Å apart. There, at one mean-value k-point, away from Γ, VASP relaxed 17 defect structures with PBEsol, and then, with r²SCAN, the best at each charge that the defect held. A relaxation stops, often at its first step in the second functional, once it is predicted to gain under 4 meV more in the first or 8 meV in the second, and that gain is counted. One that runs out of steps may have up to 50 meV left. The size correction (after Kumagai and Oba) uses a static permittivity of 8.1 to 12.0 by axis.", "VASP then ran HSE06 on six of the defect's structures and on the perfect cell, with the atoms held. Those are the states that were stable in r²SCAN or might become so, and the hybrid hasn't tested any other charge. The valence-band top is the perfect cell's highest level, moved by r²SCAN's step from its k-point to the true top, and the gap of 3.8 eV is HSE06's by our DFT code.", "Each charge's spin was chosen at a k-point that splits degenerate levels, and in PBEsol unless another came close there, so a higher one may be the true one. Only its likeliest places were calculated, so a lower one may have been missed. Only the nearest neighbours are listed, so longer bonds may be left out.", "The remaining notes are on the crystal's structure and ground state.", "In a chromate or an alkali metal's vanadate, the gap in r²SCAN can be too wide, as four were by 15 to 23% in our tests."], "caution": "Some of these results are doubtful; see the notes after them.", "values": {"host_band_gap_eV": 3.85, "stable_charges": [2, 0, -2], "transition_levels": [{"charges": "+2/0", "above_valence_band_eV": 1.57, "below_conduction_band_eV": 2.27}, {"charges": "0/-2", "above_valence_band_eV": 3.55, "below_conduction_band_eV": 0.3}]}, "structure": {"origin_choice": 2, "cell": {"a": 5.189, "c": 12.325}, "sites": [["Sr", "4a", 0, 0.25, 0.125], ["Cr", "4b", 0, 0.25, 0.625], ["O", "16f", 0.1067, 0.0101, 0.6995]], "relaxed_in": "r²SCAN", "starting_structure": "a calculated one from the Open Quantum Materials Database"}, "ground_state": {"method": "r²SCAN", "program": "our DFT code", "energy_above_hull_meV_per_atom": 14, "magnetic_order": "none"}, "notes_on_the_results": {"notes": ["As the Fermi level rises through the gap, the defect's charge goes from +2 to 0, then −2. (+2/0) lies 1.57 eV above the valence-band top and 2.27 eV below the conduction-band bottom. It takes more than one electron at once (negative U), and there the charge +1 lies 0.41 eV higher. (0/−2) lies 3.55 eV above the valence-band top and 0.30 eV below the conduction-band bottom. It takes more than one electron at once (negative U), and there the charge −1 lies 0.16 eV higher.", "Counting from the valence-band top, the study from r²SCAN's energies, in the same gap, has (+2/0) at 1.39 eV; (0/−2) at 3.30 eV.", "At a charge of −2, it has 1 Cr at 1.78 Å and 2 Sr at 2.50 to 2.55 Å, and 2 O atoms have moved 0.8 Å away from it. At a charge of 0, it has 1 O at 1.48 Å and 1 Cr at 1.81 Å. At a charge of +2, with two unpaired electrons and 93% of the atoms' spin on two O, it has 1 O at 1.22 Å, and one Cr atom has moved 1.3 Å away from it.", "At a charge of 0, HSE06 leaves a force of 1.5 eV/Å, net of any in the perfect cell, on an atom, so that state might gain up to some tenths of an eV by relaxing.", "That near the conduction-band bottom, and at so high a charge, (0/−2) may not lie in the gap at all, given the error of the correction for the cell's size.", "In the study in r²SCAN, the last electron at a charge of −2 is bound hardly more deeply, if at all, than one that traps itself in the perfect crystal, which gains 0.63 eV with its self-interaction avoided. So it may belong or pass to the host, and that charge may not be stable. In such a compound of Cr, HSE06's gap may be too wide as well as too narrow, and the levels' depths err with it.", "The remaining notes are on the crystal's structure and ground state.", "The crystal lies 14 meV per atom above another structure of this formula, a measured one (COD 9014695) in space group P2_1/c."], "on_the_method": {"known_error": "This sort of defect wasn't checked systematically, but donors' levels deeper than 0.1 eV were 0.3 eV from measured ones on average, and anion vacancies' 0.5 eV."}}, "run_times": {"this_property": ["Our DFT code, r²SCAN single point (12 atoms, 75 k-points): 6 s on 4 vCPUs (Intel Xeon 6975P-C).", "Our DFT code, HSE06 single point with band energies (12 atoms, 75 k-points, bands at 2 k-points): 30 s on 16 vCPUs (Intel Xeon).", "Our DFT code, r²SCAN single point with band energies (12 atoms, 128 k-points, bands at 4 k-points): 11 s on 4 vCPUs (Intel Xeon).", "Our DFT code, r²SCAN DFPT Γ-point phonons, permittivity and Born charges with their ground state (12 atoms, 128 k-points, further k-points of its own for the field's response): 23 s on 16 vCPUs (AMD EPYC).", "pydefect, finite-size charge corrections, 28 runs: 2 to 3 s each on 4 vCPUs, summing to 70 s.", "Its runs, timed or not, include those on the perfect crystal, and the semilocal search for the defect's structures."]}}